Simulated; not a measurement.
{"formula": "AgBi2InS5", "space_group": "Cmc2_1", "property": "point defect", "of": {"defect": "Sr on Ag's site"}, "method": {"name": "r²SCAN supercell at one k-point, searched from several starting structures in PBEsol, corrected for its size, and set against HSE06's band edges", "program": "VASP 6.6.1, with our DFT code for the band edges and the permittivity, and pydefect 0.10.1 for the correction"}, "notes": ["Charges from +1 to −1 were calculated, in a supercell of 54 atoms whose images lie 10.6 Å apart. There, at one mean-value k-point, away from Γ, VASP relaxed eleven defect structures with PBEsol, and then, with r²SCAN, the best at each charge that the defect held. A relaxation stops, often at its first step in the second functional, once it is predicted to gain under 4 meV more in the first or 8 meV in the second, and that gain is counted. One that runs out of steps may have up to 50 meV left. The size correction (after Kumagai and Oba) uses a static permittivity of 16 to 84 by axis.", "Only the nearest neighbours are listed, so longer bonds may be left out.", "The remaining notes are on the crystal's structure and ground state.", "r²SCAN puts Cu's and Ag's filled d levels too high, so such a compound's gap is typically 0.6 to 1.1 eV too narrow, and can close.", "With spin–orbit coupling a gap in r²SCAN is usually too narrow, so it needn't be nearer the real one than the gap without."], "caution": "Some of these results are doubtful; see the notes after them.", "structure": {"cell": {"a": 3.923, "b": 17.691, "c": 12.714}, "sites": [["Ag", "4a", 0, 0.0124, 0], ["Bi", "4a", 0, 0.347, 0.2778], ["Bi", "4a", 0, 0.4047, 0.7338], ["In", "4a", 0, 0.2937, 0.9828], ["S", "4a", 0, 0.0033, 0.6972], ["S", "4a", 0, 0.1453, 0.924], ["S", "4a", 0, 0.2064, 0.329], ["S", "4a", 0, 0.2192, 0.6136], ["S", "4a", 0, 0.4347, 0.9328]], "relaxed_in": "r²SCAN", "starting_structure": "a calculated one from the Alexandria database"}, "values": {"host_band_gap_eV": 1.86, "stable_charges": [1, 0], "transition_levels": [{"charges": "+1/0", "above_valence_band_eV": 1.85, "below_conduction_band_eV": 0.01, "kind": "shallow donor"}], "formation_energy_with_fermi_level_at_valence_band_top_eV": {"+1": 0.24, "0": 2.1}, "formation_energy_with_fermi_level_in_mid_gap_eV": 1.17, "growth_for_these_energies": {"favours_the_defect": "most", "chemical_potentials_from_elements_at_0_K_eV": {"Sr": -4.44, "Ag": 0.0}, "in_equilibrium_with": ["the phases into which the crystal would decompose, in its place", "elemental Ag", "solid AgInS₂ from the Materials Project", "solid SrIn₂S₄ from the Materials Project"]}}, "ground_state": {"method": "r²SCAN", "program": "our DFT code", "energy_above_hull_meV_per_atom": 46, "magnetic_order": "none"}, "notes_on_the_results": {"notes": ["Aligned by the mean electrostatic potential, HSE06's valence-band top lies 0.47 eV below r²SCAN's, and its conduction-band bottom 0.09 eV above r²SCAN's, whose gap is 1.30 eV with the supercell's settings. These values leave out spin–orbit coupling, which narrows the ground state's gap by 0.33 eV. Unless it is said below, a deep level stays put while those edges move, so its depth changes by that edge's shift.", "The level (+1/0) is shallow: no deeper state of its electron was found by a search that began in PBEsol, and a hydrogen-like model with a calculated band mass of 0.47 free-electron masses binds it by under 0.01 eV.", "At a charge of +1, it has 4 S at 2.72 to 2.84 Å, where Ag had 4 S at 2.54 Å.", "These energies put the crystal 46 meV per atom above its competing phases of other formulas, so it is taken as level with them, which narrows the chemical potentials' range or fixes them.", "At a charge of −1 the extra electrons spread widely from each of the search's usual starting structures that settled in PBEsol, whose conduction band lies too low. So four distorted starting structures were relaxed again at a k-point where that band lies 0.14 eV higher. None gave a settled structure with those electrons localised in the gap. A DX centre isn't ruled out.", "These further numbers aren't settled. A state at a charge of −1 isn't counted, since a carrier is too loosely held for this method to be trusted on its energy. If it is counted, then by r²SCAN's own states, at +1, 0 and −1, (+1/−1) lies 0.01 eV below the conduction-band bottom. A carrier in a wide orbital is counted from its band edge there, and moves with it from r²SCAN to HSE06. The energy of so spread an electron depends on the cell. At its one k-point, the perfect crystal's lowest empty level lies 0.14 eV above the conduction-band bottom."], "on_the_method": {"known_error": "Twenty donors' levels were 0.15 eV from measured ones on average, but the seven deeper than 0.1 eV were 0.4 off and the worst 1.4; formation energies were 0.5 eV off for Schottky and Frenkel pairs, nearly all in halides, and a like calculation of neutral oxygen vacancies was 0.8 eV off."}}, "run_times": {"this_property": ["Our DFT code, r²SCAN single point (18 atoms, 24 k-points): 15 s on 4 vCPUs (AMD EPYC).", "Our DFT code, HSE06 single point with band energies (18 atoms, 60 k-points, bands at 3 k-points): 4.1 min on 32 vCPUs (Intel Xeon).", "Our DFT code, r²SCAN single point with band energies (18 atoms, 81 k-points, bands at 4 k-points): 27 s on 4 vCPUs (AMD EPYC).", "Our DFT code, r²SCAN DFPT Γ-point phonons, permittivity and Born charges with their ground state (18 atoms, 81 k-points, further k-points of its own for the field's response): 2.9 min on 16 vCPUs (AMD EPYC).", "Our DFT code, r²SCAN DFPT Γ-point phonons with their ground state (18 atoms, 240 k-points): 4.5 min on 16 vCPUs (AMD EPYC).", "pydefect, finite-size charge corrections, 10 runs: 2 to 3 s each on 4 vCPUs (AMD EPYC), summing to 25 s.", "Its runs, timed or not, include those on the perfect crystal, and any on an element, but not those behind its hull of competing phases."]}}